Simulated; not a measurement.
{"formula": "YAl2", "space_group": "Fd-3m", "property": "relaxed structure and ground state", "method": {"name": "B3LYP", "program": "dft", "in_general": "The crystal is relaxed with density functional theory in a plane-wave PAW code, using B3LYP, a hybrid functional that was fitted to molecules, with a fifth of exact exchange, with spin. DFT starts from a learned potential's guess (PET-MAD or PET-OMat) where that lies near the starting structure, and from the starting structure too where the guess goes far. A few collinear magnetic orders are tried wherever a moment survives, and the relaxation keeps the starting symmetry unless such an order lowers it. All this is at 0 K, for perfectly ordered crystals, without zero-point energy, spin–orbit coupling, a Hubbard U or long-range dispersion forces. Here r²SCAN relaxes each crystal first and searches its magnetic orders. B3LYP then relaxes it again on a coarser k-mesh, and its energy is corrected to the usual mesh by the change that r²SCAN shows between the two. In HSE06, where we tested it, that leaves an error of about 2 meV per atom in an insulator, and up to 20 in a metal. Where both functionals give a crystal no moments and a gap of over 0.15 eV, and r²SCAN shows that the coarser mesh displaces its structure, that is corrected in the same way."}, "notes": ["B3LYP began from r²SCAN's result, and ran on a coarser k-mesh. Its energy is corrected to the usual mesh by the change that r²SCAN shows between the two, which in a metal leaves it uncertain by 5 to 20 meV per atom."], "structure": {"origin_choice": 2, "cell": {"a": 7.91}, "sites": [["Y", "8a", 0.125, 0.125, 0.125], ["Al", "16d", 0.5, 0.5, 0.5]], "relaxed_in": "B3LYP", "starting_structure": "a calculated one from the Materials Project", "before_relaxation": {"space_group": "Fd-3m", "origin_choice": 2, "cell": {"a": 7.849}, "sites": [["Y", "8a", 0.125, 0.125, 0.125], ["Al", "16d", 0.5, 0.5, 0.5]]}}, "values": {"volume_Å3_per_atom": 20.62, "density_g_per_cm3": 3.83, "formation_energy_eV_per_atom": -0.615, "band_gap_eV": 0.0, "magnetic_order": "none"}, "notes_on_the_results": {"notes": ["Relaxed YAl₂: space group Fd-3m, 6 atoms in the primitive cell, 20.62 Å³ per atom, 3.83 g/cm³", "Neighbours: Y has 12 Al at 3.28 Å and 4 Y at 3.43 Å. Al has 6 Al at 2.80 Å and 6 Y at 3.28 Å [icosahedron].", "Formation energy: −0.615 eV per atom, from hcp Y (space group P6_3/mmc, antiferromagnetic in the lowest state that our search found in B3LYP, unlike the real metal) and fcc Al (space group Fm-3m).", "Magnetism: no moments. No lower state with moments came from a search in r²SCAN.", "r²SCAN had relaxed the crystal to 20.19 Å³ per atom.", "Band gap (B3LYP): none, so it is a metal."]}, "run_times": {"this_calculation": ["r²SCAN single point, 11 runs (6 atoms): from 3 s (7×7×7 k-mesh, light settings) to 12 s (9×9×9 k-mesh) on 4 vCPUs (Intel Xeon), summing to 64 s.", "r²SCAN single point, 3 runs (12 atoms, spin-polarised, light settings): from 6 s (256 k-points) to 7 s (216 k-points) on 16 vCPUs (Intel Xeon), summing to 19 s.", "r²SCAN relaxation (6 atoms, 7×7×7 k-mesh, 4 steps): 4 s on 4 vCPUs (Intel Xeon).", "B3LYP relaxation (6 atoms, 5×5×5 k-mesh, 4 steps): 1.9 min on 16 vCPUs (Intel Xeon).", "Together these used 40 vCPU-minutes."]}}